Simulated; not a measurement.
{"formula": "SrCu2BS4", "space_group": "I-42m", "property": "electric field gradients and quadrupole couplings", "method": {"name": "r²SCAN", "program": "dft", "known_error": "In our tests on 74 crystals, none a known magnet or with a U, 83 quadrupole couplings lay typically 10% from the measured ones, but small ones can be far off, and in four salts with nearly degenerate d orbitals Fe's Mössbauer splittings were mostly 1.6 to 3 times too large."}, "notes": ["The gradients are for atoms at rest. Vzz is the tensor's principal value of largest size. A coupling is the size of eQVzz/h, for the isotope's tabulated quadrupole moment Q (Stone, IAEA, INDC(NDS)-0833, 2021).", "The gradients are those of the magnetic state, whose order, uneven filling of the orbitals or slight distortion can give a site a gradient or an asymmetry that the structure's symmetry forbids. Where it makes a site's atoms differ, the largest is given. An NQR line leaves out the hyperfine field of that order, which would split it."], "caution": "Some of these results are doubtful; see the notes after them.", "structure": {"cell": {"a": 6.08, "c": 7.583}, "sites": [["Sr", "2a", 0, 0, 0], ["Cu", "4d", 0, 0.5, 0.25], ["B", "2b", 0, 0, 0.5], ["S", "8i", 0.1835, 0.1835, 0.3545]], "relaxed_in": "r²SCAN", "starting_structure": "a calculated one from the Alexandria database"}, "values": {"sites": {"Sr": {"Vzz_1e21_V_per_m2": 1.38, "asymmetry": 0.0, "isotope": "87Sr", "quadrupole_coupling_size_MHz": 10.2, "highest_NQR_line_MHz": 1.69}, "Cu": {"Vzz_1e21_V_per_m2": 1.01, "asymmetry": 0.0, "Vzz_axis": "along c", "isotope": "63Cu", "quadrupole_coupling_size_MHz": 5.39, "highest_NQR_line_MHz": 2.69}, "B": {"Vzz_1e21_V_per_m2": 0.13, "asymmetry": 0.0, "isotope": "11B", "quadrupole_coupling_size_MHz": 0.123, "highest_NQR_line_MHz": 0.061}, "S": {"Vzz_1e21_V_per_m2": -10.7, "asymmetry": 0.35, "isotope": "33S", "quadrupole_coupling_size_MHz": 18.0, "highest_NQR_line_MHz": 9.17}}}, "ground_state": {"method": "r²SCAN", "program": "dft", "energy_above_hull_meV_per_atom": 25, "magnetic_order": "ferromagnetic", "kind_of_order_is_decided_in_this_method": false}, "notes_on_the_results": {"notes": ["By Löwdin's projections, Cu's d orbitals hold 9.69 electrons, and dxy + dx²−y² − (dxz + dyz)/2 − dz² is −0.15, with z along the axis of Vzz. These counts move charge from anions to cations, so they compare only between sites with like neighbours, and to about 0.03 electron. A positive imbalance makes Vzz more positive, but uneven p orbitals, which aren't counted, often outweigh it.", "At Sr, B and S, a coarser mesh of k-points may change the gradient by up to a quarter, or by 0.04 × 10²¹ V/m² where it is small.", "The remaining notes are on the crystal's structure and ground state.", "DFT often gives a metal weak moments that the real one lacks, so this one's may not be real."]}, "run_times": {"this_property": ["r²SCAN single point with electric field gradients, 2 runs (8 atoms, spin-polarised): 48 s (11×11×11 k-mesh) and 75 s (14×14×14 k-mesh) on 16 vCPUs (AMD EPYC).", "r²SCAN single point (8 atoms, 9×9×9 k-mesh, spin-polarised): 97 s on 4 vCPUs (AMD EPYC).", "Together these used 39 vCPU-minutes."]}}